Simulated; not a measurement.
{"formula": "Tl3NpSn2Te6", "space_group": "C2/m", "property": "Bader charges", "method": {"name": "r²SCAN+rVV10, with Bader's analysis of the density", "program": "our DFT code", "known_error": "In our tests on over 100 crystals, our DFT code's and VASP's mean charges of an element differed by 0.01 e in the median, and by about 0.3 e at most, in perchlorates, where our DFT code's match a calculation with all the electrons."}, "notes": ["A Bader charge is not an oxidation state: in a salt it's usually smaller, and in an alloy it also counts how the atoms share the space.", "Our own script averages the atoms' charges, and gives any maximum of the density on a bond between two like atoms of a non-metal or metalloid to those atoms.", "Electrons between the atoms, as in an electride, count as an atom's unless the density has a maximum there.", "The values leave out spin–orbit coupling.", "The remaining notes are on the crystal's structure and ground state.", "A partly filled 5f shell has several states in r²SCAN, and a calculation can end in one that is up to 0.1 eV per atom above the lowest, with another gap and another ranking of the magnetic orders. In our tests, r²SCAN's volumes for metals with moments on uranium, plutonium or americium ran from 6% too small to 15% too large.", "The ground state's moments on neptunium are the spins alone, without the orbital moments that spin–orbit coupling brings. The real moments on neptunium, and their order, may be quite different, and in many such metals they vanish.", "r²SCAN+rVV10 can give a metal moments that are too large, or that the real one lacks, and can choose the wrong order."], "caution": "The crystal's structure or ground state is in some doubt; see the notes after the results.", "structure": {"cell": {"a": 7.766, "b": 13.428, "c": 8.241, "beta": 107.93}, "sites": [["Tl", "2a", 0, 0, 0], ["Tl", "4g", 0, 0.3306, 0], ["Np", "2d", 0, 0.5, 0.5], ["Sn", "4h", 0, 0.1661, 0.5], ["Te", "4i", 0.2469, 0, 0.7199], ["Te", "8j", 0.235, 0.3368, 0.7167]], "relaxed_in": "r²SCAN+rVV10", "starting_structure": "a calculated one from the Alexandria database"}, "values": {"mean_charges_e": {"Tl": 0.45, "Np": 1.64, "Sn": 0.76, "Te": -0.75}, "mean_basin_volumes_Å3": {"Tl": 31.8, "Np": 22.7, "Sn": 24.7, "Te": 40.2}}, "ground_state": {"method": "r²SCAN+rVV10", "program": "our DFT code", "energy_above_hull_meV_per_atom": 34, "magnetic_order": "antiferromagnetic", "kind_of_order_is_decided_in_this_method": false}, "notes_on_the_results": {"notes": ["The remaining notes are on the crystal's structure and ground state.", "The magnetic order is undecided, since the orders that were compared may have ended in different structures or states.", "The ground state's Fermi level lies about 0.3 eV below a gap of about 0.3 eV, with 2 holes between them for every 24 atoms. DFT can miss strong correlation in the 5f bands of neptunium, so the real states at the Fermi level may be quite different."]}, "run_times": {"this_property": ["Our DFT code, r²SCAN+rVV10 single point with Bader charges (24 atoms, 144 k-points, spin-polarised): 14 min on 16 vCPUs (Intel Xeon)."]}}